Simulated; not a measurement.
{"formula": "Bi5Ru2O12", "space_group": "C2/m", "property": "band gap and magnetic moments under pressure", "method": {"name": "r²SCAN, from cells of slightly less and more volume with the shape and atoms relaxed, at 0 K", "program": "dft", "known_error": "In our tests of r²SCAN on nine mostly stiff crystals without moments, the gap's dE/d ln V was on average 1.0 eV from the measured one and its dE/dP 7 meV per GPa, though a soft crystal's error per GPa can be many times that, and those tests say nothing of a magnet's slopes."}, "notes": ["The slopes leave out spin–orbit coupling, which can change them.", "The remaining notes are on the crystal's structure and ground state.", "The magnetic orders were compared without spin–orbit coupling, which is strong on Ru, and can change which is lowest.", "r²SCAN can choose the wrong magnetic order, or give one to a crystal that really has none."], "caution": "The crystal's structure or ground state is in some doubt; see the notes after the results.", "values": {"gap_slope_with_pressure_meV_per_GPa": null, "gap_slope_with_log_volume_eV": null, "least_direct_gap_slope_with_log_volume_eV": null, "log_moment_slope_with_log_volume": null, "hydrostatic_bulk_modulus_GPa": null}, "structure": {"cell": {"a": 12.797, "b": 5.94, "c": 7.562, "beta": 107.76}, "sites": [["Bi", "2a", 0, 0, 0], ["Bi", "4i", 0.3051, 0, 0.1466], ["Bi", "4i", 0.3063, 0, 0.6701], ["Ru", "4h", 0, 0.2359, 0.5], ["O", "4i", -0.0025, 0, 0.6851], ["O", "4i", 0.4988, 0, 0.6689], ["O", "8j", 0.1542, 0.2509, 0.0813], ["O", "8j", 0.1596, 0.2522, 0.5887]], "relaxed_in": "r²SCAN", "starting_structure": "a calculated one from the Alexandria database"}, "ground_state": {"method": "r²SCAN", "program": "dft", "energy_above_hull_meV_per_atom": 22, "band_gap_eV": 0.74, "band_gap_with_spin_orbit_eV": 0.65, "magnetic_order": "antiferromagnetic"}, "notes_on_the_results": {"notes": ["Under pressure the cell's shape doesn't follow smoothly, so the numbers that follow may be far off, and don't count as results. With 2% less and more volume (steps of 0.02 in ln V), and the shape and atoms relaxed, in the same magnetic order, the pressure changes by +2.72 and −1.96 GPa, which is a bulk modulus of 117 GPa. Each 1% of volume changes a by 0.36%, b by 0.26% and c by 0.46%, and the angles too. The r²SCAN gap changes by −61 meV when squeezed and by +25 meV when stretched. Those make no single slope. The squeezed side alone gives a dE/d ln V of 3.07 eV and the stretched side 1.27, and neither counts as a result. The least direct gap changes by −55 meV when squeezed and by +42 meV when stretched. Those make no single slope. The squeezed side alone gives a dE/d ln V of 2.73 eV and the stretched side 2.11, and neither counts as a result. The integral of the spin density's size, which is 0.24 μB per atom, changes by −1.23% when squeezed and by +1.17% when stretched, so d ln m/d ln V is 0.60.", "The remaining notes are on the crystal's structure and ground state.", "The ground state's band edges weren't searched for again with spin–orbit coupling, so its gap with that may be too wide.", "Without a U, the gap in r²SCAN of a compound with moments on an open d shell can be several times too narrow."]}, "run_times": {"this_property": ["r²SCAN relaxation in a fixed cell, 11 runs (38 atoms, 80 k-points, spin-polarised): from 2.4 min (3 steps) to 7.1 min (7 steps) on 16 vCPUs (AMD EPYC), summing to 55 min.", "r²SCAN single point with band energies, 3 runs (38 atoms, 80 k-points, spin-polarised): from 74 s to 94 s (both of those: bands at 36 k-points) on 16 vCPUs (AMD EPYC), summing to 4.2 min.", "Together these used 16 vCPU-hours."]}}